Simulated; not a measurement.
{"formula": "KTl", "space_group": "Cmce", "property": "elastic stiffness", "method": {"name": "r²SCAN, from the stresses under strains of about 1% with the atoms relaxed, at 0 K", "program": "dft", "known_error": "In our tests of r²SCAN on semiconductors and insulators without moments, the bulk modulus was typically 6% from the measured one (167 crystals), and the shear modulus 4%, mostly too high (57). The strained cells have tetrahedra with Blöchl's correction."}, "notes": ["The constants are the independent ones, in Voigt's notation, with x along a and y in the plane of a and b.", "The first three moduli are a polycrystal's, as Hill's means of Reuss's and Voigt's bounds, and they give the sound speeds and the Debye temperature. The hydrostatic bulk modulus is a single crystal's, in the limit of zero pressure. The minimum conductivity is Cahill's estimate of what vibrations alone would carry in the same solid fully disordered, at high temperature, and isn't the crystal's.", "An elastically stable crystal can still have unstable vibrations.", "The values leave out spin–orbit coupling."], "caution": "Some of these results are doubtful; see the notes after them.", "values": {"bulk_modulus_GPa": 11.7, "shear_modulus_GPa": 4.2, "young_modulus_GPa": 11.3, "poisson_ratio": 0.34, "elastically_stable": true, "elastic_constants_GPa": {"C11": 22.7, "C12": 2.3, "C13": 9.9, "C22": 22.1, "C23": 9.3, "C33": 18.2, "C44": 7.1, "C55": 9.1, "C66": 0.6}, "density_g_per_cm3": 5.04, "hydrostatic_bulk_modulus_GPa": 11.7, "bulk_modulus_bounds_GPa": [11.7, 11.8], "shear_modulus_bounds_GPa": [2.3, 6.1], "universal_anisotropy_index": 8.2, "bulk_over_shear_modulus": 2.78, "young_moduli_along_x_y_z_GPa": [16.9, 16.9, 10.7], "linear_compressibilities_along_x_y_z_per_TPa": [31.6, 33.2, 20.8], "longitudinal_sound_speed_km_per_s": 1.85, "transverse_sound_speed_km_per_s": 0.92, "mean_sound_speed_km_per_s": 1.03, "debye_temperature_K": 89, "minimum_lattice_thermal_conductivity_W_per_m_K": 0.18}, "structure": {"cell": {"a": 15.641, "b": 15.349, "c": 8.014}, "sites": [["K", "8d", 0.1806, 0, 0], ["K", "8e", 0.25, 0.2243, 0.25], ["K", "8f", 0, 0.1993, 0.9259], ["Tl", "8f", 0, 0.0366, 0.28], ["Tl", "16g", 0.1133, 0.107, 0.5623]], "relaxed_in": "r²SCAN", "starting_structure": "a calculated one from the Materials Project"}, "ground_state": {"method": "r²SCAN", "program": "dft", "energy_above_hull_meV_per_atom": 0, "magnetic_order": "none"}, "notes_on_the_results": {"notes": ["The crystal is so anisotropic that its polycrystal's shear modulus, and what follows from that, is only a rough guide.", "Its softest strain costs so little that a small error could make it unstable, so the shear modulus, and all that follows from that, is rough.", "The remaining notes are on the crystal's structure and ground state.", "The ground state's band edges weren't searched for again with spin–orbit coupling, so its gap with that may be too wide.", "In r²SCAN, a gap as narrow as this crystal's is often half the real one, or less."]}, "run_times": {"this_property": ["r²SCAN relaxation in a fixed cell for the elastic constants, 7 runs (24 atoms, 288 k-points): from 51 s (4 steps) to 6.7 min (7 steps) on 16 vCPUs, summing to 19 min.", "r²SCAN single point for the elastic constants (24 atoms, 288 k-points): 80 s on 16 vCPUs (Intel Xeon).", "Together these used 5.5 vCPU-hours."]}}